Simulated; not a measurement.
{"formula": "La4Ir2Sn3Ge2", "space_group": "C2/m", "property": "relaxed structure and formation energy", "method": {"name": "r²SCAN", "program": "dft", "known_error": "On alloys and other crystals with few anions or none in our tests, it missed measured formation enthalpies by 0.05 eV per atom and volumes by 1.5% on average. Its competing phases and elements may have used any of our builds. Put on one zero, their energies agreed within 0.13 meV per atom in nine of ten, but about one magnetic run in fifty ended in another state."}, "notes": ["A learned potential took the relaxation's first steps, and DFT finished it. No distortion of lower symmetry was looked for, except any that an order of spins or orbitals brings, so the crystal may be unstable against one.", "The values with spin–orbit coupling rest on a further run, with no atom moved. All the others leave it out.", "The hull is built from a list of measured and predicted phases of these elements, in the same method. Most of those were relaxed by a learned potential and then loosely by DFT, which in a few left the potential's cell as it was.", "In our tests the cohesive energies of 22 transition metals missed by 0.4 eV per atom on average, and a compound carries its elements' errors in proportion.", "The states at the Fermi level are averaged over about 0.1 eV.", "A label such as La1 counts that element's sites, in the structure's order.", "The formation energy is relative to double hcp La, fcc Ir, grey Sn and diamond Ge.", "Our list of phases has no other structure of this formula, so none was compared.", "r²SCAN puts grey tin, the reference for Sn, about 0.1 eV per atom too far below white tin, the metal (against the real difference in Mehl et al., arXiv:2010.07168). So a metal's formation energy can be about 0.1 eV too high for each Sn atom, as our fit to measured intermetallics also finds, with a wide scatter. That changes its energy above the hull only where elemental Sn is a competing phase."], "values": {"formation_energy_eV_per_atom": -0.848, "energy_above_hull_meV_per_atom": 54, "cohesive_energy_eV_per_atom": 5.17, "band_gap_eV": 0.0, "states_at_fermi_level_per_eV_per_atom": 0.6, "unenhanced_sommerfeld_coefficient_mJ_per_K2_per_mol_of_atoms": 1.41, "density_g_per_cm3": 8.46, "volume_Å3_per_atom": 25.72, "magnetic_order": "none", "formation_energy_with_spin_orbit_eV_per_atom": -0.847, "band_gap_with_spin_orbit_eV": 0.0, "states_at_fermi_level_with_spin_orbit_per_eV_per_atom": 0.62, "dimensions_of_bonding": 3, "is_polar": false, "nearest_neighbours_Å": {"Ir–Ge": 2.56, "Ir–Sn": 2.68, "La–Ge": 3.12}, "neighbours": {"La1": "3 Ge (2 at 3.12 and 1 at 3.16 Å), 3 Ir (2 at 3.25 and 1 at 3.38 Å), 5 Sn (2 at 3.44, 2 at 3.47 and 1 at 3.56 Å) and 3 La (1 at 3.89 and 2 at 4.03 Å)", "La2": "2 Ge at 3.14 and 3.70 Å, 2 Ir at 3.22 Å, 5 Sn (2 at 3.31, 2 at 3.35 and 1 at 3.42 Å) and 3 La (1 at 3.89 and 2 at 4.03 Å)", "Ir": "3 Ge (1 at 2.56 and 2 at 2.62 Å), 2 Sn at 2.68 and 2.73 Å and 5 La (2 at 3.22, 2 at 3.25 and 1 at 3.38 Å)", "Sn1": "2 Ir at 2.68 Å (180° apart), 4 Ge at 3.32 Å and 6 La (4 at 3.35 and 2 at 3.56 Å)", "Sn2": "1 Ir at 2.73 Å, 1 Sn at 2.96 Å and 7 La at 3.31 to 3.47 Å", "Ge": "3 Ir (1 at 2.56 and 2 at 2.62 Å), 5 La (4 at 3.12 to 3.16 and 1 at 3.70 Å), 2 Sn at 3.32 Å and 2 Ge at 3.34 Å"}, "shortest_distances_of_other_pairs_Å": {"Ir–Ir": 3.97}, "lowest_mixture_of_other_formulas": [{"formula": "La3Ir4Ge4", "space_group": "Immm", "share_of_atoms": 0.5, "formation_energy_eV_per_atom": -0.922, "structure_is_by_analogy": true}, {"formula": "La3Sn4", "space_group": "Cmcm", "share_of_atoms": 0.318, "formation_energy_eV_per_atom": -0.861, "structure_is_from": "the Materials Project"}, {"formula": "LaSn", "space_group": "Cmcm", "share_of_atoms": 0.182, "formation_energy_eV_per_atom": -0.919, "structure_is_from": "the Materials Project"}], "energy_above_that_mixture_meV_per_atom": 54}, "structure": {"cell": {"a": 14.42, "b": 4.578, "c": 10.89, "beta": 128.1}, "sites": [["La", "4i", 0.0696, 0, 0.738], ["La", "4i", 0.3321, 0, 0.7221], ["Ir", "4i", 0.2295, 0, 0.1304], ["Sn", "2a", 0, 0, 0], ["Sn", "4i", 0.3783, 0, 0.4494], ["Ge", "4i", 0.3422, 0, 0.0184]], "relaxed_in": "r²SCAN", "before_relaxation": {"source": "a calculated one, made by putting other elements into a structure from the Materials Project or the Crystallography Open Database and relaxing it with the learned potential PET-OMat", "space_group": "C2/m", "cell": {"a": 14.613, "b": 4.505, "c": 10.969, "beta": 127.63}, "sites": [["La", "4i", 0.0697, 0, 0.7391], ["La", "4i", 0.3303, 0, 0.7204], ["Ir", "4i", 0.2318, 0, 0.1363], ["Sn", "2a", 0, 0, 0], ["Sn", "4i", 0.3807, 0, 0.4544], ["Ge", "4i", 0.3382, 0, 0.0153]]}}, "notes_on_the_results": {"notes": ["No lower state came from starting with parallel or opposed spins."]}, "run_times": {"relaxation_and_ground_state": ["The learned potential PET-MAD, first guess at the structure, which DFT may not use (11 atoms): 10 s on 4 vCPUs (Intel Xeon).", "r²SCAN single point, 9 runs: from 15 s (11 atoms, 144 k-points, light settings) to 1.7 min (22 atoms, 60 k-points, spin-polarised, light settings) on 4 vCPUs, summing to 5.0 min.", "r²SCAN single point, 3 runs: from 13 s (11 atoms, 375 k-points) to 33 s (22 atoms, 72 k-points, spin-polarised, light settings) on 16 vCPUs, summing to 68 s.", "r²SCAN single point (22 atoms, 72 k-points, spin-polarised, light settings): 4 s on one H100 GPU.", "r²SCAN relaxation (11 atoms, 160 k-points, 6 steps): 50 s on 4 vCPUs (Intel Xeon 6975P-C).", "r²SCAN single point with band energies (11 atoms, 180 k-points, bands at 225 k-points): 2.8 min on 4 vCPUs (Intel Xeon Platinum 8124M).", "r²SCAN single point with density of states (11 atoms, 81 k-points, 648-point k-mesh for the density of states): 53 s on 4 vCPUs (Intel Xeon Platinum 8488C).", "r²SCAN+SOC single point with density of states (11 atoms, 81 k-points, 648-point k-mesh for the density of states): 54 s on 16 vCPUs (AMD EPYC).", "Together these used 71 vCPU-minutes and 4 s of an H100."]}}